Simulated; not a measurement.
{"material": "amorphous SiO₂/largely crystalline HfO₂ with an oxide layer of 75% Na and 25% Li", "family": "dipole layers between amorphous silica and largely crystalline hafnia", "design": {"dopant": "Li", "codopant": "Na", "share": 75}, "added_cations_1e14_per_cm2": {"Li": 1.81, "Na": 5.44}, "method": "Learned potentials made this structure. NEP89 quenched the two films, and PET-MAD relaxed them, and then, with every mass set to 25 u, melted the middle of the stack at 5000 K, held it at 3200 K for 4.5 ps, cooled it to 1400 K in 9 ps and then to 100 K, and relaxed it. r²SCAN at 500 eV (PAW, Γ point, dipole correction) then relaxed it for up to 12 steps, towards 0.12 eV/Å. Atoms tagged 0 stayed where the potentials put them, and those tagged 2 moved as one body. The undoped stacks' and crystalline oxides' values were calculated beforehand in the DFT code, with the same PAW files. A threshold shift is the vacuum step of a blank, which is the same stack with a layer of HfO₂, less this stack's.", "check_against_measurements": "This method missed its check: for six elements, differences between mean shifts were 0.32 V off, where 0.25 was allowed and predicting no change gives 0.44. That supports a large change's direction, and not its size. The other quantities are unchecked. No measured shift was compared for Li. No measured shift was compared for Na.", "limits": "There is no silicon channel, gate metal or fixed charge, and the layer was put at the interface by hand. The potentials have no explicit long-range electrostatics. PET-MAD's energies favour large dipoles more than r²SCAN's do, so it probably exaggerates differences between layers. The slab's free faces can set its gap. The melt's height is fixed by an assumed volume for each oxide, which the added thickness mostly repeats.", "note": "This is one small glass. Its step scatters from glass to glass by 0.6 to 1.2 V, depending on the layer, so only the mean of many is a prediction. A state's shares are as the DFT code divides it among the atoms, and another division would give other shares.", "zero_of_the_shifts": "The blank only adds HfO₂ to HfO₂, which should shift nothing, yet its vacuum step lies 0.26 ± 0.05 V from that of the stack with no layer, for an unknown cause. So the zero of these shifts is unsure by about that much, and those from the blank were mostly more negative than the measured ones.", "threshold_shift_of_all_cells_V": {"mean": -1.454, "standard_error": 0.088, "cells": 125, "mean_from_the_stack_with_no_layer": -1.189}, "r2SCAN": {"vacuum_step_hafnia_less_silica_eV": 0.342, "slab_gap_eV": 3.802, "highest_filled_state_shares": {"Si": 0.0, "O": 0.95, "Hf": 0.04, "Li": 0.0, "Na": 0.0}, "lowest_empty_state_shares": {"Si": 0.13, "O": 0.58, "Hf": 0.2, "Li": 0.02, "Na": 0.07}, "threshold_shift_V": -1.869, "largest_force_left_eV_per_angstrom": 0.12, "dopants": {"Li": {"effective_coordination_number": 3.4, "oxygen_bond_angstrom": 1.975, "share_of_its_oxygens_on_Si": 0.43, "share_of_its_oxygens_on_Hf": 0.71}, "Na": {"effective_coordination_number": 4.07, "oxygen_bond_angstrom": 2.364, "share_of_its_oxygens_on_Si": 0.43, "share_of_its_oxygens_on_Hf": 0.67}}, "Si_O_Si_bridges": 45, "oxygens_on_one_Si": 7, "O_O_bonds": 0}, "structure_from_the_learned_potentials": {"cell_angstrom": [10.5, 10.5, 28.0], "elements": "Si Si O O Si O Si O Si Si O O O O O O Si O O Si O O Si O O O O O Si O O O O Si O O Si Si O O Si O Si Si O O Si Si O O O O O O Si O O O O O O O Si O O Si O Si Si O O Si O O O Hf Hf O Hf Hf O Hf Hf O O O O O O Hf O O O O O O O O O Hf Hf O O O Hf Hf O O O Hf O O O O Hf O Hf O O Hf Hf O Hf Hf Hf Hf O O O O O Hf O Hf O O O O O Hf O O O Hf Li Na O Na O Na Li O O Na Na Na", "tags": "101011110001111000100001101100000001100111100011101010011100011000010001112212221112122122111221222121121112122221211122121121211122221121211122111111111111", "positions_angstrom": [[0.63, 3.119, 12.188], [3.743, 7.962, 6.182], [9.504, 7.152, 13.518], [6.683, 7.696, 8.078], [9.366, 8.152, 12.254], [9.613, 7.322, 10.829], [7.337, 10.231, 11.592], [2.725, 5.648, 9.266], [7.82, 4.75, 7.236], [2.595, 2.684, 7.512], [5.491, 1.182, 6.349], [1.55, 2.512, 15.112], [7.301, 4.87, 12.319], [6.234, 0.465, 12.579], [6.532, 9.918, 10.208], [7.615, 5.301, 8.754], [2.109, 6.927, 8.492], [10.08, 1.79, 8.348], [6.136, 6.506, 10.575], [6.416, 6.373, 8.962], [4.412, 10.348, 8.311], [3.906, 3.559, 7.831], [4.159, 0.345, 6.775], [8.6, 0.798, 11.631], [7.882, 8.848, 12.24], [9.396, 4.462, 7.072], [4.562, 2.506, 12.645], [4.423, 0.843, 10.668], [6.806, 7.455, 6.466], [1.114, 6.364, 7.36], [6.284, 1.548, 8.845], [2.072, 2.208, 8.948], [2.573, 7.153, 5.33], [4.028, 4.717, 8.952], [5.128, 5.672, 8.299], [0.156, 3.149, 10.578], [10.169, 8.314, 9.584], [6.64, 1.864, 7.28], [7.368, 5.939, 6.21], [10.207, 4.157, 12.942], [3.363, 9.631, 14.358], [0.301, 1.535, 12.723], [10.187, 0.202, 11.478], [9.496, 8.738, 6.538], [3.752, 9.564, 5.882], [1.523, 3.654, 6.839], [4.684, 0.932, 12.252], [0.636, 1.962, 9.553], [4.253, 3.859, 10.311], [0.493, 5.216, 5.143], [10.428, 9.409, 12.483], [6.892, 3.44, 7.003], [3.612, 0.013, 12.995], [9.544, 8.254, 8.099], [1.056, 6.641, 5.768], [9.663, 9.719, 10.144], [1.246, 7.896, 9.471], [0.912, 0.726, 10.528], [3.296, 7.754, 7.747], [2.926, 1.389, 6.621], [8.011, 1.134, 6.882], [3.508, 8.017, 14.213], [3.858, 3.787, 11.887], [10.473, 7.84, 5.585], [5.292, 7.533, 5.85], [9.605, 1.288, 6.854], [10.063, 10.273, 6.473], [5.4, 0.363, 9.486], [0.107, 3.94, 6.134], [7.954, 8.522, 5.996], [10.096, 2.412, 5.746], [6.058, 5.86, 12.16], [6.047, 3.984, 17.141], [8.431, 5.69, 18.261], [1.88, 4.106, 21.04], [8.599, 0.604, 22.422], [8.046, 2.93, 16.426], [4.598, 7.61, 20.847], [3.352, 0.607, 22.432], [6.013, 2.356, 21.322], [7.85, 4.758, 15.524], [1.466, 2.998, 17.034], [9.551, 4.164, 18.832], [9.85, 4.109, 20.836], [0.576, 2.526, 19.126], [9.849, 0.608, 20.84], [4.648, 2.36, 22.798], [7.481, 7.63, 15.875], [4.598, 0.61, 20.844], [0.766, 5.857, 21.322], [9.969, 3.694, 16.929], [5.791, 2.315, 19.255], [1.971, 10.142, 14.966], [9.847, 7.608, 20.837], [1.879, 7.609, 21.042], [5.183, 6.953, 16.699], [9.897, 2.359, 22.796], [7.457, 9.358, 22.846], [7.456, 5.852, 22.851], [6.931, 5.803, 17.015], [6.013, 9.357, 21.324], [2.241, 3.611, 12.202], [5.905, 5.89, 19.072], [2.206, 2.357, 22.857], [1.731, 6.388, 17.759], [10.077, 0.654, 18.728], [1.871, 4.931, 16.494], [2.207, 9.357, 22.857], [8.393, 2.358, 18.452], [3.351, 7.607, 22.434], [7.128, 0.606, 21.03], [4.598, 4.114, 20.846], [1.878, 0.607, 21.044], [8.425, 10.142, 18.309], [0.766, 2.356, 21.326], [6.716, 1.243, 16.631], [9.385, 7.909, 15.408], [0.217, 7.452, 16.743], [9.898, 9.353, 22.796], [8.602, 7.603, 22.423], [0.321, 0.939, 14.859], [7.455, 2.354, 22.845], [6.725, 0.636, 18.519], [4.603, 7.508, 18.703], [0.765, 9.356, 21.325], [5.398, 7.906, 14.959], [7.129, 4.107, 21.032], [0.584, 9.557, 19.19], [4.56, 5.133, 12.449], [3.35, 2.839, 17.716], [7.125, 7.605, 21.038], [3.351, 4.106, 22.433], [9.897, 5.854, 22.793], [8.601, 4.104, 22.421], [0.542, 5.624, 19.152], [4.784, 9.853, 15.226], [4.648, 5.858, 22.808], [9.511, 9.791, 15.173], [2.205, 5.857, 22.853], [4.673, 3.992, 18.671], [0.494, 1.015, 16.929], [8.897, 1.866, 14.993], [4.65, 9.359, 22.803], [6.011, 5.854, 21.329], [8.638, 5.188, 13.705], [8.035, 2.703, 12.928], [6.033, 7.02, 13.311], [1.502, 4.84, 14.314], [3.425, 5.675, 18.723], [9.219, 7.907, 18.789], [7.914, 0.261, 15.495], [2.923, 8.035, 17.885], [5.76, 9.329, 19.011], [9.048, 5.0, 10.787], [1.657, 9.55, 17.158], [4.572, 1.799, 15.978]]}, "structure_after_r2SCAN": {"cell_angstrom": [10.5, 10.5, 28.0], "elements": "Si Si O O Si O Si O Si Si O O O O O O Si O O Si O O Si O O O O O Si O O O O Si O O Si Si O O Si O Si Si O O Si Si O O O O O O Si O O O O O O O Si O O Si O Si Si O O Si O O O Hf Hf O Hf Hf O Hf Hf O O O O O O Hf O O O O O O O O O Hf Hf O O O Hf Hf O O O Hf O O O O Hf O Hf O O Hf Hf O Hf Hf Hf Hf O O O O O Hf O Hf O O O O O Hf O O O Hf Li Na O Na O Na Li O O Na Na Na", "tags": "101011110001111000100001101100000001100111100011101010011100011000010001112212221112122122111221222121121112122221211122121121211122221121211122111111111111", "positions_angstrom": [[0.587, 3.223, 12.133], [3.743, 7.962, 6.182], [9.485, 7.246, 13.52], [6.683, 7.696, 8.078], [9.35, 8.214, 12.239], [9.607, 7.387, 10.816], [7.268, 10.248, 11.595], [2.72, 5.644, 9.256], [7.82, 4.75, 7.236], [2.595, 2.684, 7.512], [5.491, 1.182, 6.349], [1.364, 2.807, 14.983], [7.24, 4.998, 12.327], [6.143, 0.459, 12.568], [6.475, 9.914, 10.21], [7.615, 5.301, 8.754], [2.109, 6.927, 8.492], [10.08, 1.79, 8.348], [6.102, 6.559, 10.551], [6.416, 6.373, 8.962], [4.412, 10.348, 8.311], [3.906, 3.559, 7.831], [4.159, 0.345, 6.775], [8.523, 0.82, 11.584], [7.853, 8.875, 12.212], [9.396, 4.462, 7.072], [4.544, 2.572, 12.636], [4.405, 0.932, 10.633], [6.806, 7.455, 6.466], [1.114, 6.364, 7.36], [6.284, 1.548, 8.845], [2.072, 2.208, 8.948], [2.573, 7.153, 5.33], [4.028, 4.717, 8.952], [5.128, 5.672, 8.299], [0.14, 3.226, 10.51], [10.178, 8.363, 9.579], [6.64, 1.864, 7.28], [7.368, 5.939, 6.21], [10.165, 4.305, 12.823], [3.174, 9.823, 14.294], [0.169, 1.662, 12.659], [10.129, 0.266, 11.449], [9.496, 8.738, 6.538], [3.752, 9.564, 5.882], [1.523, 3.654, 6.839], [4.615, 0.996, 12.228], [0.63, 2.0, 9.553], [4.271, 3.877, 10.308], [0.493, 5.216, 5.143], [10.4, 9.472, 12.432], [6.892, 3.44, 7.003], [3.456, 0.132, 12.889], [9.544, 8.254, 8.099], [1.056, 6.641, 5.768], [9.668, 9.785, 10.081], [1.25, 7.912, 9.456], [0.891, 0.785, 10.548], [3.296, 7.754, 7.747], [2.926, 1.389, 6.621], [8.011, 1.134, 6.882], [3.318, 8.212, 14.156], [3.83, 3.844, 11.876], [10.473, 7.84, 5.585], [5.292, 7.533, 5.85], [9.605, 1.288, 6.854], [10.063, 10.273, 6.473], [5.378, 0.383, 9.49], [0.107, 3.94, 6.134], [7.954, 8.522, 5.996], [10.096, 2.412, 5.746], [5.985, 5.97, 12.154], [5.876, 4.303, 17.03], [8.266, 6.024, 18.138], [1.688, 4.456, 20.924], [8.408, 0.955, 22.306], [7.867, 3.237, 16.337], [4.406, 7.961, 20.731], [3.161, 0.958, 22.316], [5.822, 2.707, 21.205], [7.701, 5.064, 15.444], [1.289, 3.331, 16.904], [9.39, 4.508, 18.723], [9.659, 4.46, 20.72], [0.403, 2.877, 18.998], [9.658, 0.958, 20.724], [4.457, 2.711, 22.682], [7.289, 7.932, 15.756], [4.407, 0.961, 20.728], [0.575, 6.208, 21.206], [9.789, 4.012, 16.81], [5.601, 2.663, 19.138], [1.801, 10.398, 14.882], [9.656, 7.959, 20.721], [1.687, 7.96, 20.926], [4.99, 7.24, 16.592], [9.705, 2.71, 22.68], [7.265, 9.708, 22.73], [7.265, 6.203, 22.735], [6.747, 6.112, 16.924], [5.822, 9.708, 21.208], [2.21, 3.667, 12.135], [5.731, 6.226, 18.948], [2.015, 2.708, 22.741], [1.578, 6.714, 17.65], [9.893, 0.994, 18.634], [1.672, 5.265, 16.365], [2.016, 9.708, 22.74], [8.212, 2.706, 18.355], [3.16, 7.958, 22.318], [6.937, 0.957, 20.914], [4.407, 4.465, 20.73], [1.687, 0.958, 20.928], [8.245, 10.496, 18.163], [0.574, 2.707, 21.209], [6.517, 1.558, 16.54], [9.216, 8.148, 15.334], [0.027, 7.793, 16.693], [9.706, 9.704, 22.68], [8.411, 7.954, 22.307], [0.15, 1.205, 14.813], [7.264, 2.705, 22.729], [6.534, 0.97, 18.43], [4.422, 7.847, 18.6], [0.574, 9.707, 21.209], [5.239, 8.142, 14.863], [6.937, 4.458, 20.915], [0.39, 9.9, 19.075], [4.502, 5.207, 12.421], [3.178, 3.191, 17.566], [6.934, 7.956, 20.922], [3.16, 4.457, 22.317], [9.706, 6.205, 22.677], [8.41, 4.455, 22.305], [0.374, 5.96, 19.028], [4.598, 10.076, 15.14], [4.457, 6.208, 22.692], [9.358, 10.02, 15.041], [2.014, 6.208, 22.737], [4.495, 4.319, 18.556], [0.331, 1.325, 16.836], [8.73, 2.125, 14.928], [4.459, 9.71, 22.686], [5.82, 6.205, 21.213], [8.575, 5.331, 13.699], [7.976, 2.821, 12.839], [5.88, 7.182, 13.233], [1.38, 5.169, 14.18], [3.25, 6.008, 18.615], [9.05, 8.258, 18.673], [7.793, 0.513, 15.538], [2.759, 8.369, 17.764], [5.581, 9.664, 18.891], [9.016, 5.093, 10.827], [1.458, 9.858, 17.086], [4.38, 2.035, 15.903]]}, "run_times": ["melt and quench of 2 cells with the learned potential PET-MAD, 64 runs (156 atoms): 2,071 to 7,393 s each on 4 vCPUs (AMD EPYC, Intel Xeon).", "r²SCAN relaxation, 126 runs (156 atoms): 105 to 1,042 s each on 16 vCPUs (AMD EPYC, Intel Xeon).", "HSE06 single point, 4 runs (156 atoms): 309 to 415 s each on 16 vCPUs (AMD EPYC)."]}